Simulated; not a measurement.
{"formula": "Ba6Ti5OS15", "space_group": "C222_1", "property": "electronic permittivity and Born charges", "method": {"name": "HSE06 perturbation theory, with the ions held, on the structure from r²SCAN", "program": "dft", "known_error": "In our tests of HSE06 on 19 crystals without moments, the electronic permittivity was typically 2% from the measured one, and at worst 35% too low."}, "notes": ["The indices and the reflectance, at normal incidence, hold well below the gap and above the vibrations, and the polarisability is by Clausius and Mossotti's relation. A single permittivity is a mean over directions, and the single index and the reflectance follow from the mean electronic permittivity. The principal indices are listed lowest first, and the birefringence is their spread.", "Tensors have x along a and y in the plane of a and b, and a Born tensor is that of the atom at its site's listed position, with a row for each direction of the field. An element's sites are numbered in the structure's order.", "The structure's stability wasn't tested in HSE06."], "caution": "Some of these results are doubtful; see the notes after them.", "structure": {"cell": {"a": 6.742, "b": 15.74, "c": 23.926}, "sites": [["Ba", "8c", 0.1954, 0.1444, 0.0172], ["Ba", "8c", 0.2042, 0.3914, 0.836], ["Ba", "8c", 0.2179, 0.0986, 0.8223], ["Ti", "4a", 0.6715, 0, 0], ["Ti", "8c", 0.1915, 0.2431, 0.1955], ["Ti", "8c", 0.2346, 0.3713, 0.0948], ["O", "4b", 0, 0.2562, 0.25], ["S", "4b", 0, 0.7561, 0.25], ["S", "8c", 0.0253, 0.2615, 0.3837], ["S", "8c", 0.0469, 0.2365, 0.6096], ["S", "8c", 0.0509, 0.0139, 0.5726], ["S", "8c", 0.0497, 0.4832, 0.4264], ["S", "8c", 0.1986, 0.347, 0.994], ["S", "8c", 0.2082, 0.0993, 0.1966], ["S", "8c", 0.2125, 0.4118, 0.1911]], "relaxed_in": "r²SCAN", "starting_structure": "a calculated one from the Materials Project"}, "values": {"electronic_permittivity": 6.86, "refractive_index": 2.62, "principal_refractive_indices": [2.528, 2.631, 2.697], "birefringence": 0.169, "reflectance_below_the_gap": 0.2, "electronic_polarisability_Å3_per_formula_unit": 100, "electronic_permittivity_tensor": [[6.39, 0, 0], [0, 6.92, 0], [0, 0, 7.28]], "born_charges_e": [{"site": "Ba1", "mean": 3.05, "tensor": [[3.25, 0, 0.05], [0.14, 3.46, 0.73], [-0.01, 0.36, 2.44]]}, {"site": "Ba2", "mean": 3.0, "tensor": [[2.73, 0.15, 0.16], [0.18, 3.43, 0.84], [-0.08, 0.57, 2.85]]}, {"site": "Ba3", "mean": 3.01, "tensor": [[3.19, -0.14, 0.28], [0, 2.7, -0.05], [0.01, -0.26, 3.12]]}, {"site": "Ti1", "mean": 4.81, "tensor": [[3.3, 0, 0], [0, 5.36, -1.68], [0, -2.52, 5.76]]}, {"site": "Ti2", "mean": 5.3, "tensor": [[5.4, -0.44, -0.41], [-0.19, 4.35, -0.72], [0.31, -0.57, 6.16]]}, {"site": "Ti3", "mean": 4.57, "tensor": [[3.06, 0.03, -0.01], [0.21, 5.04, -1.13], [-0.28, -2.37, 5.62]]}, {"site": "O", "mean": -3.7, "tensor": [[-4.84, 0, 3.75], [0, -1.04, 0], [3.77, 0, -5.21]]}, {"site": "S1", "mean": -2.96, "tensor": [[-4.15, 0, -1.45], [0, -1.46, 0], [-2.51, 0, -3.26]]}, {"site": "S2", "mean": -2.51, "tensor": [[-2.45, 0.5, -0.21], [0.38, -2.28, -0.48], [-0.46, -0.74, -2.81]]}, {"site": "S3", "mean": -2.4, "tensor": [[-2.39, 0.82, 0.01], [0.9, -2.69, -0.23], [0.12, -0.89, -2.1]]}, {"site": "S4", "mean": -2.66, "tensor": [[-2.57, -0.74, 0.24], [-0.71, -2.87, -0.48], [0.1, -1.11, -2.54]]}, {"site": "S5", "mean": -2.58, "tensor": [[-2.64, -0.38, 0.7], [-0.22, -2.13, -0.35], [0.78, -0.82, -2.98]]}, {"site": "S6", "mean": -2.6, "tensor": [[-1.49, 0.12, -0.23], [0.02, -3.45, -0.15], [-0.16, 0.38, -2.85]]}, {"site": "S7", "mean": -2.53, "tensor": [[-1.68, 0.03, -0.08], [0.24, -4.14, 0.07], [-0.28, -0.08, -1.76]]}, {"site": "S8", "mean": -2.74, "tensor": [[-1.56, 0.14, 0.13], [-0.09, -2.85, -0.25], [0.13, -0.04, -3.8]]}]}, "ground_state": {"method": "r²SCAN", "program": "dft", "energy_above_hull_meV_per_atom": 0, "magnetic_order": "none"}, "notes_on_the_results": {"notes": ["Where the gap without exact exchange is narrow or closed, as it is here, HSE06's electronic permittivity can be far off.", "The remaining notes are on the crystal's structure and ground state.", "At its size, the gap in r²SCAN is typically 20 to 40% too narrow, by our tests, and can be under half the real one."]}, "run_times": {"this_property": ["HSE06 single point (54 atoms, 12 k-points): 97 s on 16 vCPUs (AMD EPYC).", "HSE06 DFPT permittivity and Born charges with their ground state (54 atoms, 12 k-points, further k-points of its own for the field's response): 11 min on 32 vCPUs (AMD EPYC).", "Together these used 6.3 vCPU-hours."]}}